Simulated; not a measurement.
{"fragment": "NH2", "formula": "H2N", "face": "CoSi₂(111)", "about": "Part of a network of reactions for the thermal atomic layer deposition of CoSi2 on itself. The slab was cut from the crystal at rev-vdW-DF2's lattice (a = 5.349 Å), and is 10.7 Å thick, with its lowest 50% of atoms held and Si outermost. In rev-vdW-DF2 it had the lowest surface energy of 18 endings of 9 low-index faces that aren't polar, each in its smallest cell, at chemical potentials midway between those of the film's equilibria with its two neighbouring solids. In rev-vdW-DF2's tests of this slab with Cl, CO and an adatom, a finer k-mesh than the energies' moved an energy of adsorption by up to 0.02 eV (1.6%), a wider cell (where the site was the same) by 0.01 eV (1.2%), and more held layers by 0.09 eV (7.5%), where the percentages are of those energies' mean size.", "method": "Plane-wave PAW DFT. rev-vdW-DF2 made the structures and vibrations, from starts that learned potentials proposed, and r²SCAN+rVV10, optB88-vdW and RPBE are single points on those structures. optB88-vdW is close kin to rev-vdW-DF2, so their agreement shows little, and RPBE has no dispersion, so it binds large fragments too weakly. A star marks what is adsorbed. Each fragment is alone in its cell on a clean face, where a film that grows is crowded and rough. Energies are electronic, with no zero-point energy unless they say so. The slab is Co36Si72, with its lowest 54 atoms held, in a cell of 1.12 nm² by 27.5 Å, with a dipole correction. Its k-mesh is 2×2 shifted for structures and 3×3 shifted for energies, which are extrapolated from a Gaussian smearing of 0.2 eV. Each energy had a search for lower electronic states. rev-vdW-DF2's also tested for a magnet, and the other methods have spin only where it found one. Free molecules and solids were relaxed in rev-vdW-DF2 too, in cells and meshes of their own, and each method has one cutoff for them and the slab. Atoms count as bonded within 1.22 times the sum of their covalent radii plus 0.1 Å, and hollows of different stacking aren't told apart. Wavenumbers are with the slab held still, so by the reduced mass the stretch of a bond to one of its atoms is too low, by up to about half where that atom is much the lighter.", "search": "The learned potential PET-MAD relaxed 32 starts, which were made by docking it at random sites. It then tried 16 changes to the lowest. Another learned potential relaxed 96 more starts. DFT relaxed 2 of the proposed structures.", "known_errors": ["Against 9 binding energies of H, O and small molecules on Ru, Rh and Ir, derived from measurements, the mean absolute error was 0.33 eV (29% of the mean size) in rev-vdW-DF2, 0.49 (43%) in r²SCAN+rVV10, 0.33 (29%) in optB88-vdW and 0.29 (25%) in RPBE. In rev-vdW-DF2, all of them were too strong. RPBE's error is mostly that of NH₃ and two alkanes, which it binds too weakly or not at all. In rev-vdW-DF2, 7 differences between them of over 0.2 eV (0.61 on average) were 25% off, and 100% had the right sign. So rev-vdW-DF2 missed our pass mark (0.2 eV and 25%, with differences under 50% off and 85% right in sign). Trends between faces are barely tested. No measured case had a halogen, a precursor or a large ligand, or was on Mo or a compound.", "A random 75 early fragments were searched again, about three times as hard and from another seed. In rev-vdW-DF2 that found a state over 0.1 eV lower (3% of a mean formation energy) in 6 of them, by at most 0.8 eV. The larger ones among them had had about 50 to 65 starts on PET-MAD, where later ones have 112."], "formation_energy_eV": {"reaction": "NH3(g) → NH2* + 0.5 H2(g)", "rev-vdW-DF2": -0.86, "r²SCAN+rVV10": -1.07, "optB88-vdW": -0.85, "RPBE": -0.41, "range": "0.66 eV, 83% of their mean size (0.22 eV without RPBE)", "signs": "agree"}, "in_rev-vdW-DF2": {"bonded": "N to 1 Co and 1 Si", "bonds_to_the_slab_Å": {"N1–Si(s)": [1.79], "N1–Co(s)": [2.08]}, "own_bonds_Å": {"N1–H2": 1.02, "N1–H3": 1.02}, "bader_charge_e": -0.63, "bader_charges_e": {"N1": -1.4, "H2": 0.39, "H3": 0.39}, "work_function_eV": {"clean": 5.15, "with_it": 4.62}, "d_band_centre_of_the_bonded_atoms_when_clean_eV": -1.26, "largest_move_of_a_slab_atom_Å": 0.18, "wavenumbers_cm-1": "165 301 570 673 735 762 1513 3356 3446", "structure_Å": "N1 0.00 0.00 1.28; H2 0.53 -0.66 1.85; H3 -0.32 0.79 1.85; Co(s) 0.93 0.53 -0.50; Si(s) -1.10 -0.64 0.02"}, "run_times": ["a search for a fragment's poses with the learned potential PET-MAD (111 atoms): 221 s on 16 vCPUs (AMD EPYC).", "relaxations with a learned potential, and not DFT (111 atoms): 5 s on one shared H100.", "rev-vdW-DF2 relaxation of a slab, 3 runs (108 to 111 atoms): 32 to 152 s each on 16 vCPUs (AMD EPYC).", "rev-vdW-DF2 single point on a slab, with a search for lower electronic states, 3 runs (108 to 111 atoms): 19 to 457 s each on 16 vCPUs (AMD EPYC).", "r²SCAN+rVV10 single point on a slab, with a search for lower electronic states, 2 runs (108 to 111 atoms): 115 to 317 s each on 16 vCPUs (AMD EPYC).", "optB88-vdW single point on a slab, with a search for lower electronic states, 2 runs (108 to 111 atoms): 45 to 67 s each on 16 vCPUs (AMD EPYC).", "RPBE single point on a slab, with a search for lower electronic states, 2 runs (108 to 111 atoms): 34 to 64 s each on 16 vCPUs (AMD EPYC).", "rev-vdW-DF2 force constants of an adsorbate by finite differences in the DFT code (111 atoms): 373 s on 16 vCPUs (AMD EPYC)."]}